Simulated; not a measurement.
{"formula": "Cr2As", "space_group": "P4/nmm", "property": "Bader charges", "method": {"name": "r²SCAN, with Bader's analysis of the density", "program": "our DFT code", "known_error": "In our tests on over 100 crystals, our DFT code's and VASP's mean charges of an element differed by 0.01 e in the median, and by about 0.3 e at most, in perchlorates, where our DFT code's match a calculation with all the electrons."}, "notes": ["Sites are numbered by element in the order of the structure's list, and are given only where an element's atoms differ by 0.05 e or more.", "A Bader charge is not an oxidation state: in a salt it's usually smaller, and in an alloy it also counts how the atoms share the space.", "Our own script averages the atoms' charges, and gives any maximum of the density on a bond between two like atoms of a non-metal or metalloid to those atoms.", "Electrons between the atoms, as in an electride, count as an atom's unless the density has a maximum there.", "The remaining notes are on the crystal's structure and ground state.", "r²SCAN puts the magnetic metals Cr, Fe and Co too low in energy beside many of their compounds, so one that has been made can seem unstable, most of all where that element is among its competing phases.", "A non-collinear magnetic order, of which none was calculated, may be lower.", "r²SCAN can give a metal moments that are too large, or that the real one lacks, and can choose the wrong order.", "r²SCAN's large moments on Cr made several metals' volumes over 5% too large in our tests."], "caution": "The crystal's structure or ground state is in some doubt; see the notes after the results.", "structure": {"origin_choice": 2, "cell": {"a": 3.795, "c": 6.491}, "sites": [["Cr", "2a", 0.75, 0.25, 0], ["Cr", "2c", 0.25, 0.25, 0.3376], ["As", "2c", 0.25, 0.25, 0.7251]], "relaxed_in": "r²SCAN", "starting_structure": "a measured one from the Crystallography Open Database"}, "values": {"mean_charges_e": {"Cr": 0.67, "As": -1.34}, "charges_of_unlike_sites_e": {"Cr1": 0.54, "Cr2": 0.79}, "mean_basin_volumes_Å3": {"Cr": 12.3, "As": 22.0}}, "ground_state": {"method": "r²SCAN", "program": "our DFT code", "energy_above_hull_meV_per_atom": 74, "magnetic_order": "antiferromagnetic"}, "notes_on_the_results": {"notes": ["The remaining notes are on the crystal's structure and ground state.", "Its volume ends 14% larger than in the measured structure from which it began, which is beyond the usual error.", "In its magnetic order, a distortion strains the crystal by up to 1.8% and shifts atoms by up to 0.03 Å, which is averaged out in the structure that is given."]}, "run_times": {"this_property": ["Our DFT code, r²SCAN single point with Bader charges (6 atoms, 972 k-points, spin-polarised): 2.2 min on 4 vCPUs (AMD EPYC)."]}}